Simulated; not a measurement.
{"material": "RuAl(110) on HfC(110) (rock salt structure)", "family": "metal films on conducting carbides and nitrides", "design": {"metal": "RuAl(110)", "substrate": "HfC(110)"}, "interface": "RuAl(110) on HfC(110) (rock salt structure)", "metal_structure": "caesium chloride", "model": "A clean film on a clean face, at 0 K. It is strained to a common cell with at least six of its atoms to a layer, and never to a smaller one or a multiple of that, even where the two lattices match, so it usually meets the face at many different sites. The work of adhesion is the work to part them, or twice the metal's surface energy if that is less. The contact angle follows from it by the Young–Dupré equation.", "method": "r²SCAN+rVV10 with PAW at 450 eV, in the DFT code. The learned potential PET-MAD searched for the face's reconstruction and the film's placing, and DFT relaxed the lowest that it found, with the ceramic's lower half held and the film's outer layers rigid. There is no dipole correction. The ceramic's surface energy is that of the lowest reconstruction that PET-MAD found in short searches of the face's smallest cell and of larger ones, by r²SCAN+rVV10, with its own PAW datasets and a smooth cutoff centred on 390 eV. It was relaxed on the slab's top, and the underside's share was taken off, so that the value is for a slab with it on both faces. A longer search might lower it. Each material's crystal, the ceramic's surface energy, the metal's and an insulator's band edges were calculated once beforehand, and aren't among this design's timed runs. The crystals and edges are from the DFT code, and a surface energy whose method isn't given above is from the DFT code.", "check_against_measurements": {"summary": "The work of adhesion was compared with published wetting, mostly read at second hand (Samsonov 1980, Xiao 1996, Nicholas 1998, Frage 2002, and others). Nearly all is of liquid drops, whose works were divided by 0.78, the median ratio of the liquids' measured tensions to the calculated surface energies. Only six pairs on these crystals were scored, too few for a verdict. Changes between Ag, Cu, Co and Ni on TiN were 0.89 J/m² off, against 1.68 for predicting none. The one change of substrate was 2.7 J/m² off, against a single doubtful angle for Co on ZrN, so the least change is supported only for a change of metal. On TiN and TiC, Ag, Cu, Co and Sn came out 0.5 to 1.2 J/m² too high. Pairs that reacted in the laboratory or were disputed were left out, though some are allowed here, such as Co on TiC. The angle was not scored, and the height is unchecked. Those six are all on the rock salt structure. Two that were found later, Cu on Mo₂C and Ag on Ti₂SnC, were missed by 0.1 and 0.2 J/m². The second was calculated to wet fully, so its value is just twice silver's surface energy. The other structures are unchecked, as are films of Sb, Bi and compounds.", "properties": {"work of adhesion": {"bar": "missed, with an error in a change of 1.30 J/m² where at most 0.45 was allowed, on 4 independent changes where 8 were needed", "least_change_taken_as_resolved": "1.5 J/m²"}}}, "warnings": ["The film is perfectly ordered, and none of its elements is let gather at a face. Its contact angle is only formal."], "caution": "Some of these results are doubtful; see the notes after them.", "work_of_adhesion_J_per_m2": null, "work_to_part_J_per_m2": null, "work_to_part_before_sides_relax_J_per_m2": null, "work_to_part_by_PET_MAD_J_per_m2": null, "given_back_as_sides_relax_J_per_m2": null, "contact_angle_degrees": null, "metal_surface_energy_J_per_m2": 2.7, "ceramic_surface_energy_mean_of_both_faces_J_per_m2": 3.9, "first_layer_above_highest_ceramic_atom_angstrom": 1.77, "first_layer_to_nearest_ceramic_atom": {"Al–C": {"least_angstrom": 2.31, "mean_angstrom": 2.38, "film_atoms": 4, "film_atoms_near_the_least": 4, "near_means_within_angstrom": 0.35}, "Al–Hf": {"least_angstrom": 2.76, "mean_angstrom": 2.79, "film_atoms": 4, "film_atoms_near_the_least": 4, "near_means_within_angstrom": 0.35}, "Ru–C": {"least_angstrom": 2.19, "mean_angstrom": 2.27, "film_atoms": 4, "film_atoms_near_the_least": 4, "near_means_within_angstrom": 0.35}, "Ru–Hf": {"least_angstrom": 2.57, "mean_angstrom": 2.68, "film_atoms": 4, "film_atoms_near_the_least": 4, "near_means_within_angstrom": 0.35}}, "in_the_top_angstrom_of_a_cell_of_the_bare_face": "1 C and 1 Hf, for the reconstruction under the film", "area_angstrom2": 45.5, "film_principal_strains": [-0.0476, -0.0476], "angle_as_laid_between_film_shortest_in_plane_bond_and_face_shortest_repeat_degrees": 0.0, "k_mesh": [5, 3, 1], "crystals": ["RuAl is indexed in Pm-3m, with a = 2.977 Å, as DFT relaxed it. It started from the Crystallography Open Database's entry 1527371, which PET-MAD relaxed first."], "structure_relaxed_by_PET_MAD": {"cell_angstrom": [[3.274, 4.63, 0.0], [-6.548, 4.63, 0.0], [0.0, 0.0, 26.034]], "elements": ["C", "C", "C", "Hf", "Hf", "Hf", "C", "C", "C", "Hf", "Hf", "Hf", "C", "C", "C", "Hf", "Hf", "Hf", "C", "C", "C", "Hf", "Hf", "Hf", "C", "C", "C", "Hf", "Hf", "Hf", "Al", "Al", "Al", "Al", "Ru", "Ru", "Ru", "Ru", "Al", "Al", "Al", "Al", "Ru", "Ru", "Ru", "Ru", "Al", "Al", "Al", "Al", "Ru", "Ru", "Ru", "Ru", "Al", "Al", "Al", "Al", "Ru", "Ru", "Ru", "Ru"], "positions_angstrom": [[-3.274, 6.945, 5.5], [0.0, 2.315, 5.5], [0.0, 6.945, 5.5], [-3.274, 4.631, 5.58], [-0.0, 0.001, 5.58], [-0.0, 4.631, 5.58], [-1.638, 4.631, 7.022], [-4.912, 4.631, 7.022], [1.637, 4.631, 7.022], [-1.637, 6.946, 7.056], [1.637, 2.316, 7.056], [-1.637, 2.316, 7.056], [-3.274, 6.945, 8.716], [-0.0, 2.315, 8.716], [-3.274, 2.315, 8.716], [-3.274, 4.63, 8.716], [0.0, 0.0, 8.716], [0.0, 4.63, 8.716], [-1.639, 4.649, 10.315], [-4.913, 4.609, 10.314], [1.635, 4.629, 10.368], [-1.636, 6.947, 10.321], [1.619, 2.323, 10.375], [-1.621, 2.308, 10.376], [-3.339, 6.855, 12.324], [-0.002, 2.314, 12.257], [0.054, 7.038, 12.316], [-3.277, 4.631, 11.768], [0.04, -0.004, 11.809], [-0.044, 4.636, 11.81], [-4.064, 10.424, 14.224], [-7.447, 12.731, 14.124], [-2.494, 12.731, 14.226], [-5.658, 15.058, 14.121], [-4.949, 12.645, 13.711], [-1.61, 10.51, 13.712], [-6.496, 10.442, 14.085], [-3.335, 8.085, 14.087], [-5.729, 11.591, 16.255], [-2.451, 9.27, 16.24], [-4.109, 13.882, 16.238], [-0.83, 11.564, 16.256], [-3.279, 11.577, 16.263], [-6.553, 13.893, 16.179], [-4.917, 9.262, 16.296], [-8.19, 11.577, 16.264], [-4.097, 10.417, 18.428], [-7.371, 12.732, 18.428], [-2.46, 12.732, 18.428], [-5.734, 15.047, 18.428], [-4.915, 12.732, 18.428], [-1.641, 10.417, 18.428], [-6.552, 10.417, 18.428], [-3.278, 8.102, 18.428], [-5.734, 11.574, 20.534], [-2.46, 9.259, 20.534], [-4.097, 13.889, 20.534], [-0.822, 11.574, 20.534], [-3.278, 11.574, 20.534], [-6.552, 13.89, 20.534], [-4.915, 9.259, 20.534], [-8.189, 11.574, 20.534]]}, "structure_relaxed_by_DFT": {"cell_angstrom": [[3.274, 4.63, 0.0], [-6.548, 4.63, 0.0], [0.0, 0.0, 26.034]], "elements": ["C", "C", "C", "Hf", "Hf", "Hf", "C", "C", "C", "Hf", "Hf", "Hf", "C", "C", "C", "Hf", "Hf", "Hf", "C", "C", "C", "Hf", "Hf", "Hf", "C", "C", "C", "Hf", "Hf", "Hf", "Al", "Al", "Al", "Al", "Ru", "Ru", "Ru", "Ru", "Al", "Al", "Al", "Al", "Ru", "Ru", "Ru", "Ru", "Al", "Al", "Al", "Al", "Ru", "Ru", "Ru", "Ru", "Al", "Al", "Al", "Al", "Ru", "Ru", "Ru", "Ru"], "positions_angstrom": [[-3.274, 6.945, 5.5], [0.0, 2.315, 5.5], [0.0, 6.945, 5.5], [-3.274, 4.631, 5.58], [-0.0, 0.001, 5.58], [-0.0, 4.631, 5.58], [-1.638, 4.631, 7.022], [-4.912, 4.631, 7.022], [1.637, 4.631, 7.022], [-1.637, 6.946, 7.056], [1.637, 2.316, 7.056], [-1.637, 2.316, 7.056], [-3.274, 6.945, 8.716], [0.0, 2.315, 8.716], [-3.274, 2.315, 8.716], [-3.274, 4.63, 8.716], [0.0, 0.0, 8.716], [0.0, 4.63, 8.716], [-1.633, 4.648, 10.316], [-4.914, 4.613, 10.316], [1.638, 4.631, 10.374], [-1.637, 6.946, 10.306], [1.621, 2.332, 10.356], [-1.62, 2.299, 10.356], [-3.317, 6.856, 12.285], [0.0, 2.316, 12.248], [0.043, 7.036, 12.284], [-3.274, 4.631, 11.765], [0.048, -0.005, 11.826], [-0.047, 4.637, 11.825], [-4.05, 10.417, 14.265], [-7.448, 12.733, 14.107], [-2.501, 12.736, 14.266], [-5.65, 15.052, 14.105], [-4.932, 12.65, 13.727], [-1.618, 10.504, 13.726], [-6.476, 10.457, 14.105], [-3.348, 8.067, 14.106], [-5.726, 11.591, 16.288], [-2.447, 9.268, 16.265], [-4.104, 13.886, 16.265], [-0.825, 11.563, 16.288], [-3.276, 11.577, 16.283], [-6.55, 13.892, 16.176], [-4.913, 9.262, 16.313], [-8.187, 11.577, 16.262], [-4.095, 10.42, 18.435], [-7.369, 12.735, 18.435], [-2.458, 12.735, 18.435], [-5.732, 15.05, 18.435], [-4.913, 12.735, 18.435], [-1.639, 10.42, 18.435], [-6.55, 10.42, 18.435], [-3.276, 8.104, 18.435], [-5.732, 11.577, 20.54], [-2.458, 9.262, 20.54], [-4.095, 13.892, 20.54], [-0.821, 11.577, 20.54], [-3.276, 11.577, 20.54], [-6.55, 13.892, 20.54], [-4.913, 9.262, 20.54], [-8.187, 11.577, 20.54]]}, "notes_on_the_results": {"warnings": ["The ceramic's top, from which the height is taken, is at its highest C, and 0.35 Å above the bare face's. Of the atoms in its outer 1 Å, 3 of 3 C have risen by 0.31 to 0.35 Å. The rest have kept their heights within 0.1 Å.", "The film wasn't laid on the reconstruction whose surface energy is given, but on a costlier one. On the lower one its height, its structure and any barrier could differ a good deal."], "why_null": "Values of work_of_adhesion_J_per_m2, work_to_part_J_per_m2, work_to_part_before_sides_relax_J_per_m2, work_to_part_by_PET_MAD_J_per_m2, given_back_as_sides_relax_J_per_m2 and contact_angle_degrees that aren't known to be sound are left out."}, "run_times": ["search of a film's placings with PET-MAD (62 atoms): 40 s on 16 vCPUs (Intel Xeon).", "r²SCAN+rVV10 relaxation of a slab, 5 runs (30 to 62 atoms): 61 to 699 s each on 16 vCPUs (Intel Xeon)."]}